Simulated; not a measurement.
{"formula": "Fe2Ni5Zn", "space_group": "I4/mmm", "property": "relaxed structure and formation energy", "method": {"name": "r²SCAN", "program": "dft", "known_error": "On magnetic metals in our tests, it missed measured formation enthalpies by 0.08 eV per atom and volumes by 2% on average. Its competing phases and elements may have used any of our builds. Put on one zero, their energies agreed within 0.13 meV per atom in nine of ten, but about one magnetic run in fifty ended in another state."}, "notes": ["A learned potential took the relaxation's first steps, and DFT finished it. No distortion of lower symmetry was looked for, except any that an order of spins or orbitals brings, so the crystal may be unstable against one.", "The hull is built from a list of measured and predicted phases of these elements, in the same method. Most of those were relaxed by a learned potential and then loosely by DFT, which in a few left the potential's cell as it was.", "In our tests the cohesive energies of 22 transition metals missed by 0.4 eV per atom on average, and a compound carries its elements' errors in proportion.", "The states at the Fermi level are averaged over about 0.1 eV.", "A label such as Ni1 counts that element's sites, in the structure's order.", "The formation energy is relative to ferromagnetic bcc Fe, ferromagnetic fcc Ni and hcp Zn.", "Our list of phases has no other structure of this formula, so none was compared.", "r²SCAN puts the magnetic metals Cr, Fe and Co too low in energy beside many of their compounds, so one that has been made can seem unstable, most of all where that element is among its competing phases. In our tests, the formation energies of CoSb, Co₂P, Zr₂Co, HfCo₂, FeGe, FeSi and Cr₃Si lay about 0.1 to 0.2 eV per atom above measured ones, but those of Pt's alloys with Cr or Fe (CrPt₃, FePt, FePt₃ and Fe₃Pt) lay about as far below.", "r²SCAN can give a metal moments that are too large, or that the real one lacks, and can choose the wrong order."], "values": {"formation_energy_eV_per_atom": -0.1, "energy_above_hull_meV_per_atom": 55, "cohesive_energy_eV_per_atom": 4.36, "band_gap_eV": 0.0, "states_at_fermi_level_per_eV_per_atom": 0.65, "unenhanced_sommerfeld_coefficient_mJ_per_K2_per_mol_of_atoms": 1.52, "density_g_per_cm3": 8.8, "volume_Å3_per_atom": 11.1, "magnetic_order": "ferromagnetic", "kind_of_order_is_decided_in_this_method": true, "net_moment_μB_per_formula_unit": 8.29, "dimensions_of_bonding": 3, "is_polar": false, "nearest_neighbours_Å": {"Fe–Ni": 2.47, "Ni–Ni": 2.5, "Ni–Zn": 2.5}, "neighbours": {"Fe": "8 Ni (4 at 2.47 and 4 at 2.52 Å) and 4 Fe at 2.52 Å [cuboctahedron]", "Ni1": "8 Ni at 2.50 Å and 4 Zn at 2.52 Å [cuboctahedron]", "Ni2": "4 Fe (2 at 2.47 and 2 at 2.52 Å), 6 Ni (2 at 2.50 and 4 at 2.52 Å) and 2 Zn at 2.50 Å [cuboctahedron]", "Zn": "12 Ni (8 at 2.50 and 4 at 2.52 Å) [cuboctahedron]"}, "shortest_distances_of_other_pairs_Å": {"Fe–Zn": 3.46, "Zn–Zn": 3.56}, "lowest_mixture_of_other_formulas": [{"formula": "FeNi3", "space_group": "Pm-3m", "share_of_atoms": 0.5, "formation_energy_eV_per_atom": -0.13, "structure_is_from": "the Materials Project"}, {"formula": "FeNi", "space_group": "P4/mmm", "share_of_atoms": 0.25, "formation_energy_eV_per_atom": -0.105, "structure_is_from": "the Materials Project"}, {"formula": "NiZn", "space_group": "P4/mmm", "share_of_atoms": 0.25, "formation_energy_eV_per_atom": -0.254, "structure_is_from": "the Materials Project"}], "energy_above_that_mixture_meV_per_atom": 55}, "structure": {"cell": {"a": 3.565, "c": 13.975}, "sites": [["Fe", "4e", 0, 0, 0.2522], ["Ni", "2a", 0, 0, 0], ["Ni", "8g", 0, 0.5, 0.1251], ["Zn", "2b", 0, 0, 0.5]], "relaxed_in": "r²SCAN", "before_relaxation": {"source": "a calculated one from the Alexandria database", "space_group": "I4/mmm", "cell": {"a": 3.59, "c": 14.145}, "sites": [["Fe", "4e", 0, 0, 0.2518], ["Ni", "2a", 0, 0, 0], ["Ni", "8g", 0, 0.5, 0.1269], ["Zn", "2b", 0, 0, 0.5]]}}, "run_times": {"relaxation_and_ground_state": ["The learned potential PET-OMat, first guess at the structure, which DFT may not use (8 atoms): 14 s on 4 vCPUs (AMD EPYC).", "r²SCAN single point, 12 runs: from 7 s (8 atoms, 400 k-points, light settings) to 29 s (8 atoms, 1,024 k-points, spin-polarised) on 4 vCPUs (AMD EPYC), summing to 3.1 min.", "r²SCAN single point, 9 runs (spin-polarised): from 10 s (16 atoms, 200 k-points, light settings) to 71 s (32 atoms, 256 k-points) on 16 vCPUs (AMD EPYC), summing to 4.5 min.", "r²SCAN relaxation, 4 runs (spin-polarised): from 10 s (8 atoms, 512 k-points, 6 steps) to 67 s (32 atoms, 128 k-points, 5 steps) on 16 vCPUs (AMD EPYC), summing to 2.2 min.", "r²SCAN single point with band energies (8 atoms, 1,024 k-points, bands at 223 k-points, spin-polarised): 18 s on 16 vCPUs (AMD EPYC).", "Together these used 2.1 vCPU-hours."]}}